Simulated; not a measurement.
{"formula": "Mg2MnO4", "space_group": "Cmmm", "property": "phonon spectrum", "method": {"name": "harmonic phonons by finite displacements in r²SCAN+U", "program": "The DFT code for the forces and phonopy 4.13 for the dynamical matrices, with our own scripts for the force constants, their interpolation and the sums", "known_error": "In our tests of r²SCAN on magnetic insulators, mostly with a U, the highest optical frequency at Γ, without any longitudinal shift, was typically 1% from the measured one and at worst 35% (17 crystals), and the entropy, which lacks the spins' part, up to 22% too low (4). Those tests had phonopy's usual interpolation, and not this one, which hasn't been tested against measurement. It's least sure for the softest sound waves, which it can make too stiff or too soft, and so for the displacements, above all in layers, chains or molecules."}, "notes": ["The force constants are from frozen waves at 8 distinct wavevectors, on a superlattice that is at least 11 Å across.", "The LO–TO splitting is from Born charges and ε∞ found by perturbation theory with PBEsol+U, on the crystal as relaxed in PBEsol+U, with a U of 3.9 eV on Mn, so the longitudinal modes and the highest frequency are less sure than the rest.", "The optical frequencies at Γ are without the shift of the longitudinal modes.", "The sums over the modes are given whether or not the crystal survives to each temperature, and leave out anharmonicity, thermal expansion and the spins' part.", "An instability between the calculated wavevectors could be missed, as could a weak one to a uniform strain.", "The Debye temperature is that of a Debye spectrum with the same mean frequency, and can lie far from the usual one, which rests on the sound waves.", "Wavevectors q are in the reciprocal axes of the conventional cell. After ≡ comes the shortest equivalent one.", "The remaining notes are on the crystal's structure and ground state.", "In our tests on oxides, the gap in r²SCAN with a U missed measured ones by 0.5 eV on average, and was about as often too wide as too narrow.", "r²SCAN+U can choose the wrong magnetic order, or give one to a crystal that really has none."], "values": {"has_imaginary_modes": false, "highest_frequency_cm-1": 713, "optical_frequencies_at_gamma_cm-1": [181, 267, 276, 317, 364, 372, 406, 412, 441, 465, 474, 477, 515, 551, 582, 604, 617, 624], "highest_longitudinal_frequency_at_gamma_cm-1": 713, "frequencies_at_zone_boundary_cm-1": {"q = (1, 0, 0) ≡ (0, 1, 0)": [83, 171, 187, 199, 241, 273, 317, 325, 395, 408, 432, 461, 476, 481, 514, 521, 527, 603, 616, 651, 657], "q = (1/2, 1/2, 0)": [97, 118, 197, 232, 236, 269, 269, 376, 402, 409, 417, 438, 457, 476, 487, 539, 548, 579, 601, 648, 696], "q = (1, 0, 1/2)": [166, 238, 260, 276, 321, 338, 389, 391, 392, 420, 448, 452, 465, 477, 493, 541, 563, 601, 601, 611, 614], "q = (0, 0, 1/2)": [201, 240, 256, 316, 353, 389, 390, 398, 408, 434, 440, 453, 474, 478, 509, 539, 544, 561, 577, 609, 610], "q = (1/2, 1/2, 1/2)": [227, 232, 244, 301, 326, 364, 409, 411, 418, 433, 437, 457, 465, 484, 494, 510, 566, 588, 589, 590, 606]}, "dispersion_cm-1": {"(ζ, 0, 0)": {"ζ = 0": [0, 0, 0, 185, 267, 276, 317, 372, 387, 406, 412, 441, 474, 477, 515, 543, 551, 582, 617, 624, 670], "ζ = 1/4*": [61, 70, 97, 210, 262, 268, 295, 379, 392, 411, 416, 429, 469, 477, 518, 545, 546, 560, 628, 634, 671], "ζ = 1/2*": [115, 134, 156, 234, 241, 269, 269, 383, 399, 411, 411, 437, 456, 475, 529, 532, 543, 552, 635, 646, 668], "ζ = 3/4*": [138, 155, 181, 209, 213, 272, 312, 346, 395, 411, 440, 449, 455, 474, 526, 531, 531, 572, 638, 648, 656], "ζ = 1": [83, 171, 187, 199, 241, 273, 317, 325, 395, 408, 432, 461, 476, 481, 514, 521, 527, 603, 616, 651, 657]}, "(0, ζ, 0)": {"ζ = 0": [0, 0, 0, 181, 267, 276, 317, 364, 372, 406, 412, 465, 474, 477, 515, 532, 560, 582, 604, 624, 713], "ζ = 1/4*": [49, 52, 80, 174, 262, 275, 321, 358, 380, 407, 414, 467, 473, 476, 506, 537, 558, 573, 610, 631, 707], "ζ = 1/2*": [83, 100, 154, 166, 245, 274, 328, 344, 390, 409, 420, 472, 474, 478, 494, 533, 558, 567, 616, 643, 692], "ζ = 3/4*": [87, 143, 177, 214, 221, 273, 326, 329, 394, 409, 428, 465, 475, 485, 498, 525, 540, 588, 617, 650, 671], "ζ = 1": [83, 171, 187, 199, 241, 273, 317, 325, 395, 408, 432, 461, 476, 481, 514, 521, 527, 603, 616, 651, 657]}, "(0, 0, ζ)": {"ζ = 0": [0, 0, 0, 181, 268, 276, 317, 364, 372, 406, 441, 465, 472, 474, 515, 551, 582, 604, 617, 624, 678], "ζ = 1/8*": [66, 76, 140, 185, 295, 303, 314, 363, 384, 416, 447, 459, 477, 486, 519, 548, 576, 583, 608, 620, 679], "ζ = 1/4*": [136, 150, 195, 261, 309, 336, 361, 377, 414, 417, 440, 459, 479, 502, 531, 537, 549, 558, 585, 609, 673], "ζ = 3/8*": [188, 214, 225, 309, 356, 361, 374, 404, 414, 433, 449, 452, 467, 484, 521, 532, 554, 555, 570, 597, 647], "ζ = 1/2": [201, 240, 256, 316, 353, 389, 390, 398, 408, 434, 440, 453, 474, 478, 509, 539, 544, 561, 577, 609, 610]}}, "density_of_states": {"bin_width_cm-1": 40, "percent_of_modes": [0, 0, 1, 3, 5, 6, 5, 6, 6, 8, 11, 12, 10, 9, 9, 6, 3, 1]}, "mean_frequency_cm-1": 422, "mean_frequency_by_element_cm-1": {"Mg": 334, "Mn": 357, "O": 482}, "debye_temperature_of_the_mean_frequency_K": 809, "widest_gap_cm-1": 0, "zero_point_energy_meV_per_atom": 78.4, "vibrational_free_energy_meV_per_atom": {"50 K": 78, "100 K": 78, "200 K": 73, "298 K": 63, "600 K": -3, "1000 K": -145}, "vibrational_entropy_J_per_K_mol_atoms": {"50 K": 0.3, "100 K": 1.7, "200 K": 7.3, "298 K": 13.4, "600 K": 27.8, "1000 K": 39.8}, "isochoric_heat_capacity_J_per_K_mol_atoms": {"50 K": 0.8, "100 K": 4.1, "200 K": 12.6, "298 K": 17.7, "600 K": 22.7, "1000 K": 24.1}, "isochoric_specific_heat_at_298_K_J_per_g_K": 0.737, "mean_on_site_force_constant_N_per_m": {"Mg": 179, "Mn": 507, "O": 232}, "rms_displacement_along_one_axis_at_298_K_Å": {"Mg": 0.071, "Mn": 0.053, "O": 0.065}, "rms_displacement_along_one_axis_at_0_K_Å": {"Mg": 0.049, "Mn": 0.034, "O": 0.05}, "rms_displacement_by_axis_at_298_K_Å": {"Mg": {"a": 0.072, "b": 0.076, "c": 0.063}, "Mn": {"a": 0.058, "b": 0.051, "c": 0.049}, "O": {"a": 0.067, "b": 0.065, "c": 0.063}}}, "structure": {"cell": {"a": 5.943, "b": 8.339, "c": 2.906}, "sites": [["Mg", "4e", 0.25, 0.25, 0], ["Mn", "2c", 0.5, 0, 0.5], ["O", "4g", 0.289, 0, 0], ["O", "4j", 0, 0.2723, 0.5]], "relaxed_in": "r²SCAN+U (U = 1.7 eV on Mn)", "starting_structure": "a calculated one from the Alexandria database"}, "ground_state": {"method": "r²SCAN+U", "program": "dft", "energy_above_hull_meV_per_atom": 9, "magnetic_order": "antiferromagnetic"}, "notes_on_the_results": {"notes": ["For the interpolation, each force constant, apart from the dipoles' part, which is summed by Ewald's method, is shared among its pair's periodic images, with weights that fall as the seventh power of their distance, and the shares are then adjusted to meet Born and Huang's conditions of rotational invariance and zero stress. That leaves the modes at the superlattice's own wavevectors as they were calculated.", "The zone's boundary is listed only where a wave doubles the cell. The softest mode there has 70% of its kinetic energy on Mg and 30% on O. Mg moves furthest.", "The spectrum has no gap wider than 6 cm⁻¹.", "The forces are those of its calculated antiferromagnetic order at 0 K.", "The dispersion's lines are in the reciprocal axes of the conventional cell, and run from Γ up to the wave that doubles the primitive cell. A point with * is interpolated, which is least sure for the lowest branches, and can make a real mode imaginary, or an imaginary one real. At ζ = 0 the longitudinal modes have their shift for that direction.", "The remaining notes are on the crystal's structure and ground state.", "The crystal lies 9 meV per atom above another structure of this formula, one built by analogy with a form of Mg₂TiO₄, in space group P4_122."]}, "run_times": {"this_property": ["r²SCAN+U single point (14 atoms, 128 k-points, spin-polarised): 24 s on 4 vCPUs (AMD EPYC).", "r²SCAN+U single point, 49 runs (spin-polarised): from 9 s (14 atoms, 128 k-points) to 38 s (56 atoms, 32 k-points) on 16 vCPUs (AMD EPYC), summing to 17 min.", "PBEsol+U single point, 2 runs (14 atoms, spin-polarised): 7 s (60 k-points) and 15 s (270 k-points) on 4 vCPUs (AMD EPYC).", "PBEsol+U relaxation (14 atoms, 60 k-points, spin-polarised, 5 steps): 12 s on 4 vCPUs (AMD EPYC).", "PBEsol+U single point with band energies, 2 runs (14 atoms, 270 k-points, spin-polarised): 9 s (bands at 58 k-points) and 11 s (bands at 102 k-points) on 16 vCPUs (AMD EPYC).", "PBEsol+U single point with band energies, 2 runs (14 atoms, 270 k-points, spin-polarised): 16 s (bands at 11 k-points) and 18 s (bands at 21 k-points) on 4 vCPUs (AMD EPYC).", "PBEsol+U DFPT permittivity and Born charges with their ground state (14 atoms, 120 k-points, further k-points of its own for the field's response, spin-polarised): 25 s on 16 vCPUs (AMD EPYC).", "phonopy, phonon spectrum and thermal properties from given force constants (7 atoms): 3 s on 4 vCPUs (AMD EPYC).", "phonopy, phonon spectrum and thermal properties from given force constants (7 atoms): 8 s on 1 vCPU (Intel Xeon).", "phonopy, phonon density of states from given force constants (7 atoms): 3 s on 1 vCPU (Intel Xeon).", "phonopy, phonon dispersion from given force constants (7 atoms): 1 s on 1 vCPU (Intel Xeon).", "Together these used 5.0 vCPU-hours."]}}